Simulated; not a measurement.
{"formula": "RbSc(SeO4)2", "space_group": "P-3", "property": "spin–orbit splittings at the band edges", "method": {"name": "r²SCAN with spin–orbit coupling", "program": "dft", "known_error": "In our tests on 11 semiconductors with no atom heavier than tellurium, r²SCAN's split-off energies were typically 5% under the measured ones (in Carrier and Wei, arXiv:cond-mat/0403409), while its gaps are usually too narrow, and its spin splittings have had only one test against measurement (Sakano et al., arXiv:1205.3005)."}, "notes": ["The bands, and so the gap, were made self-consistent with spin–orbit coupling, with no atom moved.", "The crystal has an inversion, which with time reversal keeps every level twofold, so no band's spins are split.", "Coordinates of k are in the reciprocal axes of the conventional cell.", "The remaining notes are on the crystal's structure and ground state.", "The gap in r²SCAN is typically 20 to 30% too narrow, by our tests."], "structure": {"cell": {"a": 5.2, "c": 8.451}, "sites": [["Rb", "1a", 0, 0, 0], ["Sc", "1b", 0, 0, 0.5], ["Se", "2d", "1/3", "2/3", 0.2847], ["O", "2d", "1/3", "2/3", 0.0936], ["O", "6g", 0.0615, 0.3469, 0.351]], "relaxed_in": "r²SCAN", "starting_structure": "a calculated one from the Alexandria database"}, "values": {"r²SCAN_gap_without_the_coupling_eV": 4.85, "r²SCAN_gap_with_the_coupling_eV": 4.84, "valence_top_at": "A", "conduction_bottom_at": "near k = (0.49, −0.01, 0.41)", "valence_spin_splitting_meV": 0, "valence_spin_splitting_coefficient_α_eV_Å": 0, "conduction_spin_splitting_meV": 0, "conduction_spin_splitting_coefficient_α_eV_Å": 0}, "ground_state": {"method": "r²SCAN", "program": "dft", "energy_above_hull_meV_per_atom": 0, "magnetic_order": "none"}, "notes_on_the_results": {"notes": ["Without the coupling, neither edge is a threefold level that lies clear of the other bands, so no split-off energy is given."]}, "run_times": {"this_property": ["r²SCAN+SOC single point with band energies (12 atoms, 48 k-points, with a search for the band edges over many further k-points): 12 s on 16 vCPUs (AMD EPYC)."]}}